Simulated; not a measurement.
{"step": "MoI2* → MoI* + I*", "covered_by": "N*, 12 in the cell, or 10.7 a nm²", "face": "Mo(110)", "about": "Part of a network of reactions for the thermal atomic layer deposition of Mo on itself. The slab was cut from the crystal at rev-vdW-DF2's lattice (a = 3.149 Å), and is 6.7 Å thick, with its lowest 50% of atoms held. In rev-vdW-DF2's tests of this slab with Cl, CO and an adatom, a finer k-mesh than the energies' moved an energy of adsorption by up to 0.03 eV (1.5%), a wider cell (where the site was the same) by 0.02 eV (0.8%), and more held layers by 0.02 eV (0.9%), where the percentages are of those energies' mean size. ", "method": "Plane-wave PAW DFT in our DFT code. rev-vdW-DF2 made the structures and vibrations, from starts that learned potentials proposed, and r²SCAN+rVV10, optB88-vdW and RPBE are single points on those structures. optB88-vdW is close kin to rev-vdW-DF2, so their agreement shows little. RPBE has no dispersion, so it binds large fragments too weakly, to the slab and to each other. A star marks what is adsorbed. Energies are electronic, with no zero-point energy unless they say so. PET-MAD ran with D3 dispersion. The slab is Mo64, with its lowest 32 atoms held, in a cell of 1.12 nm² by 25 Å, with a dipole correction. Its k-mesh is 2×2 shifted for structures and 3×3 for energies, which are extrapolated from a Gaussian smearing of 0.2 eV. Each energy had a search for lower electronic states. rev-vdW-DF2's also tested for a magnet, and the other methods have spin only where it found one. In a bond or a structure the slab's atoms are marked (s) and the layer's (l), and z is from the slab's highest atom under the layer alone. Atoms count as bonded within 1.22 times the sum of their covalent radii plus 0.1 Å, and hollows of different stacking aren't told apart. Wavenumbers are with the slab held still, so by the reduced mass the stretch of a bond to one of its atoms is too low, by up to about half where that atom is much the lighter. The layer is held still too, so the stretch of a heavy atom's bond to one of its light atoms can be several times too low. The layer's copies are spectators, and whatever the equation names is added to them. Every structure has that same count, which stay whole on the slab but are arranged anew, and its energy is taken against the layer alone, as its own search arranged it, which needn't be the lowest way. What is added can squeeze the spectators into the rest of a small cell, which can cost more than on a wide face at this coverage. Only a metal atom that is added, bare or in a complex, may bond to spectators, and not if one of its ligands is their like. Any other bond to one counts as another species, and so as another step. Whether such a layer would form, or last at a process's temperature, isn't tested here. Each reactant and product is at its lowest found, in a cell of its own with the whole layer.", "the_layer_alone_in_rev-vdW-DF2": {"copies_by_their_bonds": {"N to 3 Mo": 8, "N to 5 Mo": 2, "N to 4 Mo": 2}}, "search": "The learned potential PET-MAD began 18 scans and 40 guesses with the bonds half made, tried tops in 80 further arrangements of the spectators, and refined the lowest. DFT tried 4 of its lowest paths, and a lower one may exist. Moves between sites, of the spectators too, are taken to be faster than the step.", "known_errors": ["Against 15 barriers of small molecules on Ru, Rh, Ir and NiAl, derived from measurements (three are those of functionals that match molecular beams, one of them RPBE), the mean absolute error was 0.41 eV (46% of the mean size) in rev-vdW-DF2, 0.50 (55%) in r²SCAN+rVV10, 0.35 (39%) in optB88-vdW and 0.16 (18%) in RPBE. On average rev-vdW-DF2 put the 7 from the gas 0.56 eV (77%) too low, the 5 splittings on the surface 0.29 eV (31%) too low and the 3 recombinations 0.28 eV (22%) too high. In rev-vdW-DF2, 29 differences between them of over 0.2 eV (0.87 on average) were 58% off, and 86% had the right sign. So rev-vdW-DF2 missed our pass mark (0.2 eV and 25%, with differences under 50% off and 85% right in sign). RPBE met it. Trends between faces are barely tested. No measured case had a halogen, a precursor or a large ligand, or was on Mo or a silicide.", "In all 26 whole reactions that were checked against tabulated enthalpies (of metal halides, carbonyls and RuO₄), all four methods put the way from the gaseous precursor to the film too far uphill, by a mean 1.6 to 1.9 eV a molecule (47% to 57% of the mean size). Their spread doesn't show this error, and how it's shared among the steps is unknown.", "That check is of clean faces. Among spectators only two values were checked, water's binding among O on Ru and CO's barrier to burning among O on Rh (with 0.44 of a layer, against the measured 0.5), and the mean absolute error was 0.18 eV (20% of the mean size) in rev-vdW-DF2, 0.33 (37%) in r²SCAN+rVV10, 0.18 (21%) in optB88-vdW and 0.27 (30%) in RPBE. These are too few for a pass.", "A lower arrangement may exist. A fragment that is no step's reactant has seldom had such a start.", "Of 161 random states and tops on covered faces, a search twice as long from another seed found one lower by over 0.1 eV for 29 (18%), by 1.12 eV at most, and only a higher one for 25. It found one for 1 of the 2 that had none.", "In 14 random cases with no spin in the narrower cells, VASP's r²SCAN+rVV10 gave the saddles' heights over their two ends within 0.008 eV of this program's on average (1.0% of their mean size), and 0.04 eV at worst."], "outcome": "The top is a saddle that was converged on DFT's forces, with a negative curvature along its mode. DFT relaxations from its two sides gave the structures before and after it. Those could stop at 0.05 eV/Å, so either may be a shelf and no true minimum.", "top_above_the_reactants_eV": {"covered": {"rev-vdW-DF2": 1.43, "r²SCAN+rVV10": 1.4, "optB88-vdW": 1.57, "RPBE": 2.18, "range": "0.78 eV, 47% of their mean size (0.17 eV without RPBE)"}}, "top_above_the_products_eV": {"covered": {"r²SCAN+rVV10": 1.47, "optB88-vdW": 1.65, "RPBE": 2.24}}, "reaction_energy_eV": {"covered": {"r²SCAN+rVV10": -0.07, "optB88-vdW": -0.08, "RPBE": -0.06, "signs": "agree"}}, "rates": {"about": "By transition-state theory, at kT/h over the highest in free energy of the top and the two sides, with no tunnelling, diffusion or count of equivalent paths. Where two fragments meet, a constant is per site, and is to be multiplied by both coverages. The adsorbate's atoms vibrate harmonically on a rigid slab, with imaginary modes and those under 50 cm⁻¹ raised to that, which understates the entropy of what is loosely bound. They leave out the layer's own vibrations and the entropy of its arrangements.", "°C": [200, 300, 400], "forward": {"rev-vdW-DF2_zero_point_change_to_the_top_eV": -0.01, "rev-vdW-DF2_prefactor_over_the_top_at_300_°C_per_s": "1.5e+12", "log10_rate_constant_per_s": {"rev-vdW-DF2": [-3.0, -0.3, 1.5], "r²SCAN+rVV10": [-2.7, -0.1, 1.8], "optB88-vdW": [-4.5, -1.6, 0.5], "RPBE": [-11.0, -6.9, -4.1], "range": [8.3, 6.8, 5.9], "range_without_RPBE": [1.8, 1.5, 1.3]}}, "backward": {"rev-vdW-DF2_zero_point_change_to_the_top_eV": -0.01, "rev-vdW-DF2_prefactor_over_the_top_at_300_°C_per_s": "1.8e+12", "log10_rate_constant_per_s": {"rev-vdW-DF2": [-4.2, -1.3, 0.7], "r²SCAN+rVV10": [-3.3, -0.5, 1.4], "optB88-vdW": [-5.2, -2.1, 0.0], "RPBE": [-11.5, -7.3, -4.4], "range": [8.2, 6.8, 5.8], "range_without_RPBE": [1.9, 1.6, 1.4]}}}, "in_rev-vdW-DF2": {"apart": {"MoI2*": "Mo to 3 Mo; I to 1 Mo; Mo to a spectator's N (×3)", "MoI*": "Mo to 3 Mo; Mo to a spectator's N (×3)", "I*": "I to 2 Mo"}, "along_the_path": {"before": {"eV_against_the_top_on_the_structures_mesh": -0.11, "parting_Mo1–I2_Å": 3.21, "bonded": "Mo to 4 Mo; I to 3 Mo; Mo to a spectator's N (×2)"}, "top": {"eV_against_the_top_on_the_structures_mesh": 0.0, "parting_Mo1–I2_Å": 3.89, "bonded": "Mo to 4 Mo; I to 2 Mo; Mo to a spectator's N (×2)"}, "after": {"eV_against_the_top_on_the_structures_mesh": -0.24, "parting_Mo1–I2_Å": 4.91, "bonded": "Mo to 4 Mo; I to 3 Mo; Mo to a spectator's N (×2)"}}, "at_the_top": {"bonds_to_the_slab_Å": {"Mo1–Mo(s)": [2.62, 2.68, 2.84, 3.37], "I2–Mo(s)": [2.82, 2.84]}, "own_bonds_Å": {"Mo1–I3": 2.62}, "bader_charge_e": 0.58, "bader_charges_e": {"Mo1": 1.17, "I2": -0.23, "I3": -0.37}, "work_function_eV": {"the_layer_alone": 5.67, "with_it": 5.25}, "wavenumbers_cm-1": "23i 23 32 87 118 127 146 244 321", "to_the_nearest_spectators_Å": ["Mo1–N(l) 1.91", "Mo1–N(l) 1.92", "I2–N(l) 3.12"]}}, "doubts": ["Some of these results are doubtful; see the notes after them."], "notes_on_the_results": {"doubts": ["MoI2*, with the layer, moves an atom of the slab by about 1.16 Å, so it doesn't simply lie on the face as that was cut.", "In rev-vdW-DF2 1 of 5 starts of MoI2* on the clean face didn't stay as they were. The lowest of those became MoI* + I*, 0.02 eV above the given state, which may be short-lived.", "I*, with the layer, moves an atom of the slab by about 1.03 Å, so it doesn't simply lie on the face as that was cut."]}, "run_times": ["a search for a fragment's layers with the learned potential PET-MAD (86 atoms): 2,232 s on 16 vCPUs (AMD EPYC).", "anneals by molecular dynamics, and relaxations with a learned potential, and not DFT (76 atoms): 91 s on one shared H100.", "relaxations with a learned potential, and not DFT (76 atoms): 1 s on one shared H100.", "rev-vdW-DF2 relaxation of a slab in our DFT code, 5 runs (76 atoms): 52 to 67 s each on 16 vCPUs (AMD EPYC, Intel Xeon).", "rev-vdW-DF2 single point on a slab in our DFT code, with a search for lower electronic states, 4 runs (76 to 79 atoms): 31 to 1,130 s each on 16 vCPUs (AMD EPYC, Intel Xeon).", "a search for a fragment's poses with the learned potential PET-MAD (67 atoms): 333 s on 16 vCPUs (AMD EPYC).", "a search for a step's saddles with the learned potential PET-MAD, 2 runs (67 to 79 atoms): 296 to 1,409 s each on 16 vCPUs (AMD EPYC, Intel Xeon).", "a search for a fragment's poses among spectators with the learned potential PET-MAD (79 atoms): 299 s on 16 vCPUs (AMD EPYC).", "rev-vdW-DF2 search for a saddle and its ends in our DFT code, with the learned potential PET-MAD choosing the steps (79 atoms): 2,578 s on 16 vCPUs (AMD EPYC).", "r²SCAN+rVV10 single point on a slab in our DFT code, with a search for lower electronic states, 2 runs (76 to 79 atoms): 251 to 290 s each on 16 vCPUs (Intel Xeon).", "optB88-vdW single point on a slab in our DFT code, with a search for lower electronic states, 2 runs (76 to 79 atoms): 67 to 192 s each on 16 vCPUs (AMD EPYC, Intel Xeon).", "RPBE single point on a slab in our DFT code, with a search for lower electronic states, 2 runs (76 to 79 atoms): 50 to 131 s each on 16 vCPUs (AMD EPYC, Intel Xeon).", "rev-vdW-DF2 force constants of an adsorbate by finite differences in our DFT code (79 atoms): 267 s on 16 vCPUs (AMD EPYC)."]}